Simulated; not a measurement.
{"material": "amorphous Ge₁₈Te₈₂", "family": "infrared chalcogenide glasses", "design": {"base": "Te", "second": "Ge", "second_percent": 18, "third": null, "third_percent": 0, "fourth": null, "fourth_percent": 0}, "nominal_atomic_percent": {"Ge": 18.0, "Te": 82.0}, "method": "One cell of this glass, which learned potentials quenched from the melt and DFT then relaxed. One cell's values scatter about the glass's. The melts were cooled under a load, which was chosen to bring six trial glasses near their measured densities. So fast a quench leaves more disorder than a real glass has, and the composition may really crystallise or unmix. VASP then calculated the cells in r²SCAN+rVV10 at one k-point, without spin. A cell counts as relaxed if no force is over 0.15 eV/Å. A learned potential proposes how the ions follow a strain or a field, and directions in which it slides are pinned. That can leave one cell's modulus a fifth too high. The moduli are Voigt's averages, an upper bound. Neighbours are counted within 0.4 Å of the sum of their covalent radii but not across four-membered rings, and their means are over the atoms. The mean bond length averages each kind of bond's median. The formation energy is from the elements' crystals and molecules, whose runs had their own cutoff and k-meshes, with no correction. The electrons' responses are plain r²SCAN's. The spectrum is of independent electrons on a finer mesh, with the empty bands raised by HSE06's shift. Tauc's line is fitted where α is 100,000 to 400,000 per cm. The index is at 1550 nm, from that spectrum alone. The index leaves out the defects' absorption, below the Tauc gap or under 0.25 eV in r²SCAN. A nearly gapless cell's index can be a fifth from the others'.", "check_against_measurements": {"summary": "Against measurements on chalcogenide films and glasses, this method's mean error, and its root-mean-square error in a change, were: density 3% low and 4% (32 cases, and 1 with no value); Young's modulus 14% low and 20% (32 cases); index 7% high and 11% (18 cases); dielectric constant κ 4% high and 24% (8 cases, and 2 with no value); Tauc gap 22% low and 29% (27 cases). Over amorphous materials of all sorts, they were 1% high and 2% for 50 bond lengths, and 1% high and 13% for 53 coordination numbers. Between like materials the Tauc gap did no better than predicting no change. There were too few cases to judge dielectric constant κ. No formation energy or thermal conductivity was compared.", "properties": {"density": {"bar": "met", "least_change_taken_as_resolved": "10%"}, "Young's modulus": {"bar": "missed, with an error in a change of 20%, against a bar of 13% and 44% for predicting no change", "least_change_taken_as_resolved": "22%"}, "refractive index": {"bar": "missed, with an error in a change of 11%, against a bar of 3.5% and 22% for predicting no change", "least_change_taken_as_resolved": "13%"}, "mean bond length": {"bar": "missed, with an error in a change of 2.7% among films, against a bar of 2% and 22% for predicting no change", "least_change_taken_as_resolved": "4%"}, "mean coordination number": {"bar": "missed, with an error in a change of 13% (15% among films), against a bar of 10% and 69% for predicting no change", "least_change_taken_as_resolved": "17%"}}, "failed": {"Tauc gap, between like materials": "an error in a change of 29%, against a bar of 9% and 24% for predicting no change"}}, "atoms_in_the_cell": {"Ge": 18, "Te": 82}, "density_g_per_cm3": 5.506, "youngs_modulus_gpa": 20.119, "mean_coordination": 2.52, "mean_bond_length_angstrom": 2.724, "formation_energy_ev_per_atom": 0.08, "refractive_index": 4.579, "tauc_gap_ev": 0.569, "bulk_modulus_gpa": 15.597, "shear_modulus_gpa": 7.829, "hse06_gap_between_levels_at_gamma_ev": 0.431, "failures": ["It gave no response to a field. Its gap in r²SCAN is under 0.25 eV, which is too narrow for a finite field."], "structure_from_the_learned_potential": {"cubic_cell_side_angstrom": 15.103, "positions_angstrom": {"Ge": [[14.994, 3.416, 0.202], [11.398, 4.199, 6.096], [8.424, 0.95, 10.409], [4.919, 8.222, 2.394], [13.985, 5.55, 9.115], [5.634, 13.482, 9.644], [1.678, 3.91, 9.727], [9.344, 11.828, 14.378], [12.356, 13.814, 4.999], [2.879, 13.514, 12.474], [12.837, 11.096, 0.501], [13.535, 9.832, 7.29], [12.036, 11.916, 11.77], [12.612, 0.034, 9.913], [6.936, 14.419, 13.373], [8.172, 8.813, 4.387], [2.041, 0.363, 0.434], [9.565, 11.65, 6.373]], "Te": [[3.391, 13.5, 7.955], [11.439, 4.305, 12.73], [13.682, 3.587, 4.938], [6.595, 5.582, 14.449], [2.318, 13.321, 4.248], [7.277, 2.72, 11.959], [5.991, 7.605, 12.684], [2.939, 5.701, 11.185], [5.733, 3.44, 8.71], [6.983, 12.571, 0.086], [2.262, 9.554, 11.642], [14.547, 12.964, 3.156], [1.6, 2.048, 13.628], [8.689, 10.304, 8.396], [2.482, 2.193, 6.116], [9.423, 2.53, 6.521], [4.497, 0.213, 1.313], [4.021, 5.907, 3.305], [0.933, 5.171, 7.576], [10.679, 7.999, 4.528], [4.534, 6.252, 8.923], [13.585, 10.19, 13.336], [7.281, 3.298, 2.106], [8.147, 1.448, 14.259], [1.628, 3.057, 3.489], [10.869, 1.929, 10.398], [8.023, 11.407, 4.326], [13.308, 5.102, 2.491], [6.126, 11.297, 8.052], [4.29, 9.306, 0.103], [4.683, 0.296, 12.383], [0.357, 5.458, 13.383], [14.063, 1.336, 8.143], [10.404, 10.364, 1.153], [11.58, 5.817, 8.134], [0.493, 11.398, 7.728], [4.436, 9.928, 4.315], [4.991, 1.494, 5.29], [7.215, 6.807, 10.286], [8.083, 14.856, 4.471], [14.168, 7.693, 10.658], [9.88, 14.224, 6.779], [10.88, 3.28, 1.638], [4.852, 13.749, 5.582], [12.836, 13.73, 0.682], [1.652, 8.49, 5.237], [0.308, 7.009, 2.331], [11.536, 12.995, 9.009], [14.4, 3.566, 10.844], [3.186, 1.89, 9.214], [9.801, 5.324, 4.347], [2.26, 9.273, 7.818], [12.448, 2.248, 14.56], [12.475, 6.192, 14.631], [7.472, 8.198, 1.921], [3.427, 11.653, 2.299], [10.946, 13.825, 13.617], [1.581, 13.039, 14.709], [1.524, 9.501, 14.308], [6.53, 5.295, 4.375], [9.241, 10.491, 12.11], [14.569, 14.347, 6.428], [11.899, 10.847, 5.454], [1.27, 14.38, 10.566], [14.125, 7.651, 5.962], [9.886, 5.805, 0.617], [8.537, 4.328, 8.512], [6.886, 0.702, 8.301], [6.51, 7.708, 6.084], [4.273, 3.972, 13.948], [4.281, 11.466, 11.717], [12.224, 9.265, 9.5], [2.065, 5.744, 0.526], [13.952, 14.257, 12.042], [0.216, 1.026, 2.249], [9.983, 14.513, 2.505], [10.089, 8.26, 13.588], [10.058, 6.756, 11.269], [8.335, 13.575, 11.279], [11.855, 1.145, 3.735], [4.607, 2.984, 1.592], [14.408, 10.269, 2.393]]}}, "structure_relaxed_by_dft": {"cubic_cell_side_angstrom": 15.254, "positions_angstrom": {"Ge": [[15.085, 3.465, 15.168], [11.49, 4.337, 6.197], [8.485, 1.016, 10.54], [5.03, 8.367, 2.286], [14.115, 5.754, 9.167], [5.853, 13.523, 9.757], [1.681, 4.024, 9.832], [9.461, 11.974, 14.562], [12.666, 13.968, 5.467], [2.904, 13.538, 12.571], [13.036, 11.174, 0.6], [13.749, 9.996, 7.303], [12.291, 12.326, 12.105], [12.651, 0.22, 10.057], [6.897, 14.567, 13.467], [8.264, 9.021, 4.42], [2.165, 0.426, 0.391], [9.721, 11.827, 6.491]], "Te": [[3.67, 13.619, 8.008], [11.303, 4.6, 12.542], [13.768, 3.665, 5.017], [6.488, 5.976, 14.569], [2.357, 13.443, 4.303], [7.063, 2.654, 12.026], [6.156, 7.911, 12.69], [2.953, 5.743, 11.426], [5.691, 3.252, 8.884], [7.055, 12.689, 0.051], [2.126, 9.63, 11.905], [14.735, 12.908, 3.48], [1.754, 2.148, 13.736], [8.885, 10.327, 8.433], [2.523, 2.21, 6.024], [9.464, 2.643, 6.483], [4.605, 0.273, 1.273], [4.121, 6.017, 3.072], [0.969, 5.344, 7.681], [10.751, 8.168, 4.427], [4.679, 5.989, 9.142], [13.838, 10.46, 13.516], [7.443, 3.162, 2.458], [8.063, 1.473, 14.33], [1.676, 3.112, 3.455], [10.845, 2.159, 10.2], [8.137, 11.641, 4.419], [13.21, 4.844, 2.519], [6.343, 11.388, 8.104], [4.366, 9.567, 0.057], [4.638, 0.252, 12.331], [0.301, 5.527, 13.351], [14.028, 1.513, 8.203], [10.549, 10.444, 1.156], [11.696, 5.97, 8.221], [0.656, 11.457, 7.672], [4.476, 10.025, 4.254], [5.094, 1.548, 5.386], [7.398, 6.798, 10.467], [8.295, 15.037, 4.63], [14.287, 7.919, 10.664], [10.137, 14.425, 6.968], [11.037, 2.362, 1.118], [4.998, 13.981, 5.584], [13.036, 13.781, 0.935], [1.647, 8.586, 5.112], [15.014, 6.948, 2.244], [11.693, 13.2, 9.281], [14.512, 3.802, 10.94], [3.0, 1.866, 9.354], [9.824, 5.543, 4.631], [2.369, 9.298, 7.652], [12.636, 2.193, 14.063], [11.939, 6.005, 14.892], [7.615, 8.339, 1.96], [3.439, 11.813, 2.301], [11.101, 14.006, 14.034], [1.696, 13.219, 14.902], [1.556, 9.694, 14.608], [6.447, 5.584, 4.57], [9.547, 10.71, 12.268], [14.89, 14.586, 6.797], [12.074, 11.132, 5.483], [1.012, 13.638, 10.752], [14.318, 7.759, 6.039], [9.596, 4.726, 0.785], [8.531, 4.222, 8.644], [7.028, 0.464, 8.429], [6.617, 7.918, 6.157], [4.282, 4.204, 14.024], [4.227, 11.435, 11.758], [12.385, 9.516, 9.501], [1.753, 5.814, 0.582], [14.16, 14.775, 12.208], [0.331, 1.078, 2.175], [10.265, 14.32, 2.791], [10.354, 8.431, 13.808], [10.244, 7.094, 11.33], [8.56, 13.827, 11.513], [12.124, 0.86, 3.869], [4.849, 3.064, 1.532], [14.553, 10.263, 2.548]]}}, "run_times": ["melt and quench on a learned NEP in LAMMPS, and an anneal on PET-MAD-S 1.6, 6 runs (100 atoms): 797 to 1,268 s each on 4 vCPUs (AMD EPYC).", "r²SCAN+rVV10 relaxation in VASP, 6 runs (100 atoms): 1,145 to 1,983 s each on 16 vCPUs (AMD EPYC, Intel Xeon).", "a step, with no result, 4 runs: 60 to 135 s each on 16 vCPUs (AMD EPYC, Intel Xeon).", "r²SCAN+rVV10 elastic constants in VASP, 6 runs (100 atoms): 953 to 1,528 s each on 16 vCPUs (AMD EPYC, Intel Xeon).", "HSE06 levels in VASP, 4 runs (100 atoms): 175 to 320 s each on 16 vCPUs (AMD EPYC, Intel Xeon).", "r²SCAN optical spectrum in VASP, 4 runs (100 atoms): 408 to 884 s each on 16 vCPUs (AMD EPYC, Intel Xeon)."]}